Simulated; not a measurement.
{"formula": "La4SiAs2S", "space_group": "P2/m", "property": "Bader charges", "method": {"name": "r²SCAN+rVV10, with Bader's analysis of the density", "program": "our DFT code", "known_error": "In our tests on over 100 crystals, our DFT code's and VASP's mean charges of an element differed by 0.01 e in the median, and by about 0.3 e at most, in perchlorates, where our DFT code's match a calculation with all the electrons."}, "notes": ["Sites are numbered by element in the order of the structure's list, and are given only where an element's atoms differ by 0.05 e or more.", "A Bader charge is not an oxidation state: in a salt it's usually smaller, and in an alloy it also counts how the atoms share the space.", "Our own script averages the atoms' charges, and gives any maximum of the density on a bond between two like atoms of a non-metal or metalloid to those atoms.", "Electrons between the atoms, as in an electride, count as an atom's unless the density has a maximum there."], "values": {"mean_charges_e": {"La": 1.63, "Si": -1.74, "As": -1.67, "S": -1.43}, "charges_of_unlike_sites_e": {"La1": 1.67, "La2": 1.59, "As1": -1.7, "As2": -1.64}, "mean_basin_volumes_Å3": {"La": 23.2, "Si": 35.7, "As": 35.0, "S": 30.9}}, "structure": {"cell": {"a": 7.495, "b": 4.322, "c": 7.503, "beta": 109.38}, "sites": [["La", "2m", 0.2477, 0, 0.7504], ["La", "2n", 0.2502, 0.5, 0.249], ["Si", "1a", 0, 0, 0], ["As", "1f", 0, 0.5, 0.5], ["As", "1g", 0.5, 0, 0.5], ["S", "1e", 0.5, 0.5, 0]], "relaxed_in": "r²SCAN+rVV10", "starting_structure": "a calculated one from the Alexandria database"}, "ground_state": {"method": "r²SCAN+rVV10", "program": "our DFT code", "energy_above_hull_meV_per_atom": 46, "magnetic_order": "none"}, "run_times": {"this_property": ["Our DFT code, r²SCAN+rVV10 single point with Bader charges (8 atoms, 384 k-points): 18 s on 16 vCPUs (AMD EPYC)."]}}